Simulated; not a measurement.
{"formula": "CaGa2Sb2O7", "space_group": "R32", "property": "dielectric response", "method": {"name": "r²SCAN perturbation theory, at 0 K", "program": "dft", "known_error": "In our tests against measurements, in r²SCAN, electronic permittivities of main-group and closed-shell compounds were typically 4% too high (65 crystals), and static ones under 20 were 4% off (85, mostly measured at room temperature)."}, "notes": ["The indices and the reflectance, at normal incidence, hold well below the gap and above the vibrations, and the polarisability is by Clausius and Mossotti's relation. A single permittivity is a mean over directions, and the single index and the reflectance follow from the mean electronic permittivity. The principal indices are listed lowest first, and the birefringence is their spread.", "Tensors have x along a and y in the plane of a and b, and a Born tensor is that of the atom at its site's listed position, with a row for each direction of the field. An element's sites are numbered in the structure's order.", "The listed frequencies are harmonic, at Γ and transverse, with each degenerate set given once. Stability away from Γ wasn't calculated.", "The static permittivity is for a cell that keeps its shape, so it leaves out any part from a piezoelectric strain.", "The values leave out spin–orbit coupling.", "The remaining notes are on the crystal's structure and ground state.", "The gap in r²SCAN is typically 20 to 30% too narrow, by our tests."], "values": {"static_permittivity": 14.5, "electronic_permittivity": 3.59, "ionic_permittivity": 10.9, "refractive_index": 1.89, "principal_refractive_indices": [1.787, 1.946, 1.946], "birefringence": 0.159, "reflectance_below_the_gap": 0.095, "electronic_polarisability_Å3_per_formula_unit": 21.0, "static_permittivity_tensor": [[18.4, 0, 0], [0, 18.4, 0], [0, 0, 6.54]], "electronic_permittivity_tensor": [[3.79, 0, 0], [0, 3.79, 0], [0, 0, 3.19]], "born_charges_e": [{"site": "Ca", "mean": 2.69, "tensor": [[2.45, 0, 0], [0, 2.45, 0], [0, 0, 3.18]]}, {"site": "Ga", "mean": 2.76, "tensor": [[2.96, -0.41, 0], [0.41, 2.96, 0], [0, 0, 2.34]]}, {"site": "Sb", "mean": 2.72, "tensor": [[3.06, -0.23, 0], [0.23, 3.06, 0], [0, 0, 2.04]]}, {"site": "O1", "mean": -2.1, "tensor": [[-1.88, 0, 0], [0, -1.88, 0], [0, 0, -2.53]]}, {"site": "O2", "mean": -1.92, "tensor": [[-2.63, -0.44, 0.81], [-0.38, -1.57, -0.1], [0.34, -0.32, -1.57]]}], "infrared_active_frequencies_cm-1": [40, 68, 140, 176, 192, 212, 219, 254, 259, 273, 521, 522, 546, 607, 612, 689, 874], "permittivity_that_each_adds": [3.84, 2.87, 0.01, 1.1, 0.01, 0.02, 0.72, 0.0, 0.0, 0.86, 0.34, 0.13, 0.47, 0.01, 0.46, 0.01, 0.04], "other_optical_frequencies_cm-1": [125, 265, 295, 603, 701], "highest_polar_longitudinal_frequency_cm-1": 895}, "structure": {"cell": {"a": 5.334, "c": 23.166}, "sites": [["Ca", "3a", 0, 0, 0], ["Ga", "6c", 0, 0, 0.4221], ["Sb", "6c", 0, 0, 0.2237], ["O", "3b", 0, 0, 0.5], ["O", "18f", 0.0115, 0.6446, 0.9361]], "relaxed_in": "r²SCAN", "starting_structure": "a calculated one, made by putting other elements into a structure from the Materials Project or the Crystallography Open Database and relaxing it with the learned potential PET-OMat"}, "ground_state": {"method": "r²SCAN", "program": "dft", "energy_above_hull_meV_per_atom": 56, "magnetic_order": "none"}, "notes_on_the_results": {"notes": ["Of the 10.9 that the ions add to the mean permittivity, 3.84 comes from the vibration at 40 cm⁻¹ (kinetic energy 51% O, 30% Sb and 20% Ga), 2.87 from that at 68 cm⁻¹ (58% O and 37% Sb) and 1.10 from that at 176 cm⁻¹ (69% Ca, 16% O and 10% Sb). The polar vibrations' mean frequency, weighted by what each adds and taken over inverse squares, is 60 cm⁻¹.", "The lowest optical vibration's kinetic energy is 51% O, 30% Sb and 20% Ga, and the highest one's 94% O."]}, "run_times": {"this_property": ["r²SCAN DFPT Γ-point phonons, permittivity and Born charges with their ground state (12 atoms, 49 k-points, further k-points of its own for the field's response): 82 s on 4 vCPUs (Intel Xeon 6975P-C)."]}}